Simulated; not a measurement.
{"formula": "ZrPtSn", "space_group": "P6_3mc", "property": "band gap", "method": {"name": "HSE06, without phonons or spin–orbit coupling, but for the values that name the coupling", "program": "dft", "known_error": "In our tests HSE06 closed several narrow gaps, of up to 0.3 eV, and an optical one of 0.75 eV. A zero can also be false where the real crystal has a lower symmetry."}, "structure": {"cell": {"a": 4.492, "c": 7.064}, "sites": [["Zr", "2a", 0, 0, 0], ["Pt", "2b", "1/3", "2/3", 0.1416], ["Sn", "2b", "1/3", "2/3", 0.756]], "relaxed_in": "r²SCAN", "starting_structure": "a calculated one from the Open Quantum Materials Database"}, "values": {"band_gap_eV": 0.0, "band_gap_with_spin_orbit_eV": 0.0}, "ground_state": {"method": "r²SCAN", "program": "dft", "energy_above_hull_meV_per_atom": 186, "band_gap_eV": 0.0, "band_gap_with_spin_orbit_eV": 0.0, "magnetic_order": "none"}, "notes_on_the_results": {"notes": ["The valence and conduction bands overlap, by at least 0.54 eV.", "When HSE06 is made self-consistent with spin–orbit coupling, any gap is still under 0.05 eV.", "The remaining notes are on the crystal's structure and ground state.", "The crystal lies 186 meV per atom above another structure of this formula, one from the Materials Project in space group F-43m."]}, "run_times": {"this_property": ["HSE06 single point with band energies (6 atoms, 144 k-points, bands at 3 k-points): 15 s on 16 vCPUs (AMD EPYC).", "HSE06+SOC single point with band energies (6 atoms, 144 k-points, bands at 2 k-points): 2.6 min on 16 vCPUs (AMD EPYC).", "Together these used 45 vCPU-minutes."]}}